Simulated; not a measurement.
{"formula": "Sr2Mn2O4Se", "space_group": "Pnma", "property": "phonon spectrum", "method": {"name": "harmonic phonons by finite displacements in r²SCAN", "program": "The DFT code for the forces and phonopy 4.13 for the interpolation, with our own scripts for the force constants and sums", "known_error": "In our tests of r²SCAN on magnetic insulators, mostly with a U, the highest optical frequency at Γ, without any longitudinal shift, was typically 1% from the measured one and at worst 35% (17 crystals), and the entropy, which lacks the spins' part, up to 22% too low (4)."}, "notes": ["The force constants are from frozen waves at 8 distinct wavevectors, on a superlattice that is at least 12 Å across.", "The LO–TO splitting is from Born charges and ε∞ found by perturbation theory with PBEsol+U, on the crystal as relaxed in PBEsol+U, with a U of 3.9 eV on Mn, so the longitudinal modes and the highest frequency are less sure than the rest.", "The sums over the modes are given whether or not the crystal survives to each temperature, and leave out anharmonicity, thermal expansion and the spins' part.", "An instability between the calculated wavevectors could be missed, as could a weak one to a uniform strain.", "The Debye temperature is that of a Debye spectrum with the same mean frequency, and can lie far from the usual one, which rests on the sound waves.", "The dispersion's lines are in the reciprocal axes of the conventional cell, and run from Γ up to the wave that doubles the primitive cell. A point with * is interpolated, which is least sure for the lowest branches, and can make a real mode imaginary. At ζ = 0 the longitudinal modes have their shift for that direction. Only the lowest and the highest modes are listed, and … stands for the rest.", "Wavevectors q are in the reciprocal axes of the conventional cell.", "The remaining notes are on the crystal's structure and ground state.", "r²SCAN can choose the wrong magnetic order, or give one to a crystal that really has none."], "caution": "The crystal's structure or ground state is in some doubt; see the notes after the results.", "values": {"has_imaginary_modes": false, "highest_frequency_cm-1": 664, "optical_frequencies_at_gamma_cm-1": [52, 60, 71, 71, 76, 77, 77, 87, 90, 90, 95, 101, 102, 104, 105, 108, 108, 109, 109, 109, 114, 116, 119, 120, 124, 125, 126, 126, 127, 129, 134, 145, 149, 150, 156, 158, 159, 161, 173, 176, 184, 185, 195, 196, 197, 200, 204, 205, 211, 230, 230, 251, 254, 280, 282, 283, 284, 297, 298, 299, 310, 330, 330, 335, 354, 356, 356, 367, 394, 396, 397, 397, 399, 412, 415, 452, 455, 468, 468, 468, 470, 481, 481, 500, 505, 535, 539, 559, 563, 564, 568, 573, 574, 575, 578, 583, 591, 595, 602, 605, 608, 637, 646, 647, 658], "frequencies_at_zone_boundary_cm-1": {"q = (0, 1/2, 0)": [35, 35, 40, 40, 57, 57, 82, 82, 84, 84, 91, 91, 97, 97, 100, 100, 105, 105, 108, 108, 108, 108, 112, 112, 113, 113, 121, 121, 124, 124, 125, 125, 135, 135, 146, 146, 154, 154, 157, 157, 160, 160, 168, 168, 189, 189, 202, 202, 207, 207, 230, 230, 235, 235, 253, 253, 282, 282, 283, 283, 298, 298, 305, 305, 329, 329, 339, 339, 358, 358, 386, 386, 395, 395, 397, 397, 414, 414, 454, 454, 468, 468, 469, 469, 482, 482, 501, 501, 539, 539, 555, 555, 572, 572, 573, 573, 578, 578, 580, 580, 603, 603, 626, 626, 646, 646, 664, 664], "q = (1/2, 0, 0)": [46, 46, 50, 50, 65, 65, 72, 72, 84, 84, 84, 84, 91, 91, 93, 93, 104, 104, 107, 107, 110, 110, 112, 112, 119, 119, 122, 122, 124, 124, 128, 128, 138, 138, 148, 148, 148, 148, 161, 161, 172, 172, 180, 180, 187, 187, 203, 203, 204, 204, 209, 209, 225, 225, 232, 232, 290, 290, 292, 292, 295, 295, 300, 300, 327, 327, 349, 349, 362, 362, 379, 379, 396, 396, 398, 398, 429, 429, 430, 430, 480, 480, 486, 486, 501, 501, 519, 519, 521, 521, 564, 564, 568, 568, 578, 578, 580, 580, 596, 596, 608, 608, 626, 626, 635, 635, 641, 641], "q = (0, 0, 1/2)": [51, 51, 63, 63, 66, 66, 78, 78, 88, 88, 91, 91, 97, 97, 97, 97, 99, 99, 106, 106, 111, 111, 112, 112, 117, 117, 118, 118, 125, 125, 126, 126, 131, 131, 131, 131, 140, 140, 147, 147, 162, 162, 188, 188, 193, 193, 203, 203, 205, 205, 214, 214, 233, 233, 252, 252, 284, 284, 292, 292, 301, 301, 301, 301, 330, 330, 342, 342, 344, 344, 376, 376, 397, 397, 416, 416, 437, 437, 454, 454, 469, 469, 471, 471, 488, 488, 502, 502, 545, 545, 561, 561, 563, 563, 568, 568, 576, 576, 585, 585, 598, 598, 618, 618, 626, 626, 648, 648], "q = (1/2, 1/2, 0)": [54, 54, 54, 54, 68, 68, 68, 68, 84, 84, 84, 84, 99, 99, 99, 99, 102, 102, 102, 102, 112, 112, 112, 112, 120, 120, 120, 120, 129, 129, 129, 129, 139, 139, 139, 139, 154, 154, 154, 154, 164, 164, 164, 164, 204, 204, 204, 204, 207, 207, 207, 207, 230, 230, 230, 230, 291, 291, 291, 291, 298, 298, 298, 298, 335, 335, 335, 335, 374, 374, 374, 374, 396, 396, 396, 396, 430, 430, 430, 430, 483, 483, 483, 483, 510, 510, 510, 510, 535, 535, 535, 535, 567, 567, 567, 567, 590, 590, 590, 590, 623, 623, 623, 623, 639, 639, 639, 639], "q = (1/2, 0, 1/2)": [55, 55, 60, 60, 65, 65, 65, 65, 88, 88, 88, 88, 93, 93, 101, 101, 101, 101, 104, 104, 106, 106, 112, 112, 121, 121, 122, 122, 122, 122, 130, 130, 132, 132, 138, 138, 143, 143, 162, 162, 166, 166, 174, 174, 193, 193, 206, 206, 207, 207, 218, 218, 225, 225, 231, 231, 293, 293, 295, 295, 296, 296, 299, 299, 330, 330, 341, 341, 364, 364, 366, 366, 401, 401, 419, 419, 431, 431, 432, 432, 481, 481, 488, 488, 507, 507, 520, 520, 522, 522, 523, 523, 569, 569, 574, 574, 585, 585, 595, 595, 596, 596, 620, 620, 620, 620, 648, 648], "q = (1/2, 1/2, 1/2)": [60, 60, 60, 60, 74, 74, 74, 74, 82, 82, 82, 82, 91, 91, 91, 91, 105, 105, 105, 105, 111, 111, 111, 111, 120, 120, 120, 120, 129, 129, 129, 129, 137, 137, 137, 137, 154, 154, 154, 154, 161, 161, 161, 161, 200, 200, 200, 200, 214, 214, 214, 214, 230, 230, 230, 230, 294, 294, 294, 294, 297, 297, 297, 297, 335, 335, 335, 335, 366, 366, 366, 366, 410, 410, 410, 410, 432, 432, 432, 432, 485, 485, 485, 485, 509, 509, 509, 509, 528, 528, 528, 528, 571, 571, 571, 571, 583, 583, 583, 583, 605, 605, 605, 605, 641, 641, 641, 641], "q = (0, 1/2, 1/2)": [61, 61, 66, 66, 74, 74, 76, 76, 82, 82, 86, 86, 96, 96, 96, 96, 101, 101, 105, 105, 111, 111, 113, 113, 115, 115, 122, 122, 123, 123, 129, 129, 134, 134, 138, 138, 140, 140, 143, 143, 161, 161, 170, 170, 198, 198, 206, 206, 209, 209, 213, 213, 233, 233, 252, 252, 285, 285, 292, 292, 299, 299, 302, 302, 333, 333, 338, 338, 344, 344, 382, 382, 397, 397, 415, 415, 428, 428, 455, 455, 469, 469, 472, 472, 488, 488, 505, 505, 544, 544, 559, 559, 560, 560, 569, 569, 578, 578, 587, 587, 596, 596, 609, 609, 636, 636, 650, 650]}, "dispersion_cm-1": {"(ζ, 0, 0)": {"ζ = 0": [0, 0, 0, 52, 60, 71, 71, 76, 77, 85, 87, 90, 90, 95, 101, 102, 104, "…", 608, 637, 646, 647, 658], "ζ = 1/4*": [22, 27, 44, 55, 63, 69, 71, 72, 79, 79, 88, 89, 92, 92, 98, "…", 613, 638, 640, 645, 652], "ζ = 1/2": [46, 46, 50, 50, 65, 65, 72, 72, 84, 84, 84, 84, 91, 91, 93, 93, 104, 104, 107, 107, 110, 110, 112, 112, 119, 119, 122, 122, 124, 124, "…", 596, 596, 608, 608, 626, 626, 635, 635, 641, 641]}, "(0, ζ, 0)": {"ζ = 0": [0, 0, 0, 52, 60, 71, 71, 77, 77, 77, 87, 90, 90, 95, 101, 102, 105, "…", 637, 646, 647, 657, 658], "ζ = 1/4*": [17, 20, 43, 51, 56, 60, 65, 75, 84, 87, 90, 91, 91, 95, 103, "…", 634, 646, 646, 660, 662], "ζ = 1/2": [34, 34, 40, 40, 57, 57, 82, 82, 84, 84, 91, 91, 97, 97, 100, 100, 105, 105, 107, 107, 109, 109, 112, 112, 113, 113, 121, 121, 124, 124, "…", 580, 580, 603, 603, 626, 626, 646, 646, 664, 664]}, "(0, 0, ζ)": {"ζ = 0": [0, 0, 0, 52, 60, 71, 71, 76, 77, 77, 87, 90, 90, 101, 101, 102, 104, "…", 631, 637, 646, 647, 658], "ζ = 1/4*": [27, 39, 56, 58, 66, 71, 75, 75, 79, 83, 84, 93, 94, 98, 99, "…", 624, 627, 647, 648, 648], "ζ = 1/2": [51, 51, 63, 63, 66, 66, 78, 78, 88, 88, 91, 91, 97, 97, 97, 97, 99, 99, 106, 106, 111, 111, 112, 112, 117, 117, 118, 118, 125, 125, "…", 585, 585, 598, 598, 618, 618, 626, 626, 648, 648]}}, "density_of_states": {"bin_width_cm-1": 40, "percent_of_modes": [1, 7, 17, 13, 6, 8, 1, 7, 5, 4, 4, 3, 5, 4, 8, 5, 2]}, "mean_frequency_cm-1": 293, "mean_frequency_by_element_cm-1": {"Sr": 131, "Mn": 266, "O": 435, "Se": 108}, "debye_temperature_of_the_mean_frequency_K": 563, "widest_gap_cm-1": 24, "branch_groups": [{"branches": 56, "range_cm-1": [0, 256], "kinetic_energy_percent": {"Sr": 41, "Mn": 27, "Se": 21}}, {"branches": 8, "range_cm-1": [280, 310], "kinetic_energy_percent": {"O": 67, "Mn": 27}}, {"branches": 16, "range_cm-1": [327, 455], "kinetic_energy_percent": {"O": 86, "Mn": 12}}, {"branches": 28, "range_cm-1": [468, 664], "kinetic_energy_percent": {"O": 84, "Mn": 16}}], "zero_point_energy_meV_per_atom": 54.6, "vibrational_free_energy_meV_per_atom": {"50 K": 54, "100 K": 52, "200 K": 38, "298 K": 17, "600 K": -88, "1000 K": -284}, "vibrational_entropy_J_per_K_mol_atoms": {"50 K": 2.5, "100 K": 7.9, "200 K": 17.5, "298 K": 25.0, "600 K": 40.6, "1000 K": 52.9}, "isochoric_heat_capacity_J_per_K_mol_atoms": {"50 K": 5.1, "100 K": 10.6, "200 K": 17.1, "298 K": 20.4, "600 K": 23.6, "1000 K": 24.4}, "isochoric_specific_heat_at_298_K_J_per_g_K": 0.429, "mean_on_site_force_constant_N_per_m": {"Sr": 108, "Mn": 317, "O": 199, "Se": 60}, "rms_displacement_along_one_axis_at_298_K_Å": {"Sr": 0.096, "Mn": 0.085, "O": 0.09, "Se": 0.104}, "rms_displacement_along_one_axis_at_0_K_Å": {"Sr": 0.042, "Mn": 0.042, "O": 0.056, "Se": 0.046}, "rms_displacement_by_axis_at_298_K_Å": {"Sr": {"a": 0.099, "b": 0.092, "c": 0.095}, "Mn": {"a": 0.084, "b": 0.075, "c": 0.094}, "O": {"a": 0.086, "b": 0.082, "c": 0.1}, "Se": {"a": 0.099, "b": 0.114, "c": 0.097}}}, "structure": {"cell": {"a": 9.435, "b": 10.341, "c": 6.287}, "sites": [["Sr", "8d", 0.13, 0.0495, 0.2309], ["Mn", "4c", 0.1168, 0.25, 0.7196], ["Mn", "4c", 0.3786, 0.25, 0.5359], ["O", "8d", 0.0235, 0.1286, 0.8943], ["O", "8d", 0.2304, 0.1267, 0.5733], ["Se", "4c", 0.3888, 0.25, 0.1013]], "relaxed_in": "r²SCAN", "starting_structure": "a calculated one from the Materials Project"}, "ground_state": {"method": "r²SCAN", "program": "dft", "energy_above_hull_meV_per_atom": 0, "magnetic_order": "antiferromagnetic"}, "notes_on_the_results": {"notes": ["The optical frequencies at Γ are without the shift of the longitudinal modes, which takes none above the highest.", "The zone's boundary is listed only where a wave doubles the cell. The softest mode there has 39% of its kinetic energy on Sr, 25% on Mn, 22% on Se and 13% on O, and moves the atoms mostly along c. Se moves furthest.", "The forces are those of its calculated antiferromagnetic order at 0 K.", "The remaining notes are on the crystal's structure and ground state.", "Without a U, the gap in r²SCAN of a compound with moments on an open d shell can be several times too narrow."]}, "run_times": {"this_property": ["r²SCAN single point, 136 runs (spin-polarised): from 83 s (36 atoms, 64 k-points) to 9.7 min (72 atoms, 32 k-points) on 16 vCPUs, summing to 8.1 h.", "PBEsol+U single point, 2 runs (36 atoms, 16 k-points, spin-polarised): 62 to 63 s each on 4 vCPUs (AMD EPYC).", "PBEsol+U single point (36 atoms, 60 k-points, spin-polarised): 54 s on 16 vCPUs (AMD EPYC).", "PBEsol+U search for the lowest filling of the orbitals (36 atoms, 8 k-points, spin-polarised, light settings): 47 s on 4 vCPUs (AMD EPYC).", "PBEsol+U relaxation (36 atoms, 16 k-points, spin-polarised, 5 steps): 35 s on 16 vCPUs (AMD EPYC).", "PBEsol+U single point with band energies, 2 runs (36 atoms, 60 k-points, spin-polarised): 77 s (bands at 19 k-points) and 2.2 min (bands at 55 k-points) on 16 vCPUs (AMD EPYC).", "PBEsol+U DFPT permittivity and Born charges with their ground state (36 atoms, 24 k-points, 96-point k-mesh for the field's response in a reduced basis, spin-polarised): 15 min on 16 vCPUs (AMD EPYC).", "phonopy, phonon spectrum and thermal properties from given force constants (36 atoms): 7 s on 4 vCPUs (AMD EPYC).", "phonopy, phonon density of states from given force constants (36 atoms): 3 s on 4 vCPUs (AMD EPYC).", "phonopy, phonon dispersion from given force constants (36 atoms): 2 s on 4 vCPUs (AMD EPYC).", "Together these used 135 vCPU-hours."]}}